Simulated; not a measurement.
{"formula": "Ta2Pt3S8", "space_group": "Pbam", "property": "band gap", "method": {"name": "HSE06, without phonons or spin–orbit coupling, but for the values that name the coupling", "program": "dft", "known_error": "In our tests on nine compounds of Pd, Pt or Ir without moments, none an oxide, fluoride or chloride, HSE06 missed the measured gap by 0.3 eV on average, either way."}, "notes": ["HSE06's band edges were sought on its k-mesh, at points where the ground state's bands lie at or near their edges, and where its own levels pointed to a narrower gap. So a place that symmetry doesn't fix is usually taken from those bands, and is only rough.", "The change that spin–orbit coupling makes to the gap is from HSE06 made self-consistent with it.", "Coordinates of k are in the reciprocal axes of the conventional cell."], "values": {"band_gap_eV": 1.25, "gap_type": "indirect", "valence_top_at": "near k = (0.08, 0, 0)", "conduction_bottom_at": "zone-boundary point k = (0, 0, 0.5)", "least_direct_gap_eV": 1.41, "least_direct_gap_at": "Γ", "band_gap_with_spin_orbit_eV": 1.16, "least_direct_gap_with_spin_orbit_eV": 1.34}, "structure": {"cell": {"a": 10.618, "b": 14.634, "c": 3.46}, "sites": [["Pt", "2a", 0, 0, 0], ["Pt", "4g", 0.1416, 0.2751, 0], ["Ta", "4h", 0.199, 0.8761, 0.5], ["S", "4g", 0.0321, 0.8427, 0], ["S", "4g", 0.2204, 0.9982, 0], ["S", "4h", 0.0703, 0.372, 0.5], ["S", "4h", 0.2362, 0.7107, 0.5]], "relaxed_in": "r²SCAN", "starting_structure": "a calculated one from the Materials Project"}, "ground_state": {"method": "r²SCAN", "program": "dft", "energy_above_hull_meV_per_atom": 0, "band_gap_eV": 0.89, "band_gap_with_spin_orbit_eV": 0.8, "magnetic_order": "none"}, "run_times": {"this_property": ["HSE06 single point with band energies (26 atoms, 32 k-points, bands at 1 k-point): 51 s on 32 vCPUs (AMD EPYC).", "HSE06 single point with band energies (26 atoms, 10 k-points, bands at 2 k-points): 30 s on 16 vCPUs (AMD EPYC).", "HSE06 single point (26 atoms, 32 k-points): 2.6 min on 32 vCPUs (AMD EPYC).", "HSE06+SOC single point with band energies (26 atoms, 10 k-points, bands at 2 k-points): 4.4 min on 16 vCPUs (AMD EPYC).", "Together these used 3.2 vCPU-hours."]}}